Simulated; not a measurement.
{"formula": "HgZn3Te4", "space_group": "Pmn2_1", "property": "point defect", "of": {"defect": "Te on Zn's site", "site": ["Zn", "2a", 0, 0.8273, 0.4953]}, "method": {"name": "r²SCAN+rVV10 supercell at one k-point, searched from several starting structures in PBEsol, corrected for its size, and set against HSE06's band edges", "program": "VASP 6.6.1, with our DFT code for the band edges and the permittivity, and pydefect 0.10.1 for the correction", "known_error": "This sort of defect wasn't checked systematically, but donors' levels deeper than 0.1 eV were 0.4 eV from measured ones on average, and anion vacancies' 0.6 eV; formation energies were 0.5 eV off for Schottky and Frenkel pairs, nearly all in halides, and a like calculation of neutral oxygen vacancies was 0.8 eV off."}, "notes": ["Charges from +4 to −2 were calculated, in a supercell of 48 atoms whose images lie 10.4 Å apart. There, at one mean-value k-point, away from Γ, VASP relaxed 32 defect structures with PBEsol, and then, with r²SCAN+rVV10, the best at each charge that the defect held. A relaxation stops, often at its first step in the second functional, once it is predicted to gain under 4 meV more in the first or 8 meV in the second, and that gain is counted. One that runs out of steps may have up to 50 meV left. The size correction (after Kumagai and Oba) uses a static permittivity of 11.6 to 12.3 by axis. Of two sites it is on the one that is lowest at a charge of +4, by 0.03 eV in PBEsol. Its other charges were started only there, and on another site its levels may differ.", "The remaining notes are on the crystal's structure and ground state.", "Without spin–orbit coupling, a narrow gap in r²SCAN+rVV10 of a compound of Sb, Te, Hg or Tl can be too wide as well as too narrow.", "With spin–orbit coupling a gap in r²SCAN+rVV10 is usually too narrow, so it needn't be nearer the real one than the gap without."], "caution": "Some of these results are doubtful; see the notes after them.", "values": {"host_band_gap_eV": 1.64, "stable_charges": [2, 1, 0, -2], "transition_levels": [{"charges": "+2/+1", "above_valence_band_eV": 0.16, "below_conduction_band_eV": 1.49}, {"charges": "+1/0", "above_valence_band_eV": 0.35, "below_conduction_band_eV": 1.3}, {"charges": "0/-2", "above_valence_band_eV": 1.15, "below_conduction_band_eV": 0.49}], "formation_energy_with_fermi_level_at_valence_band_top_eV": {"+2": 1.15, "+1": 1.3, "0": 1.65, "-1": 2.94, "-2": 3.95}, "formation_energy_with_fermi_level_in_mid_gap_eV": 1.65, "growth_for_these_energies": {"favours_the_defect": "most", "chemical_potentials_from_elements_at_0_K_eV": {"Te": 0.0, "Zn": -1.07}, "in_equilibrium_with": ["the phases into which the crystal would decompose, in its place", "elemental Te", "solid ZnTe from the Materials Project"]}, "opposite_growth": {"chemical_potentials_from_elements_at_0_K_eV": {"Te": -0.32, "Zn": -0.75}, "in_equilibrium_with": ["the phases into which the crystal would decompose, in its place", "elemental Hg", "solid HgTe from the Materials Project", "solid ZnTe from the Materials Project"], "adds_to_formation_energy_eV": 0.65}, "unpaired_electrons": {"+2": 0, "+1": 1, "0": 0, "-2": 0}, "capture_of_a_carrier": {"charge_before": -2, "captures": "hole", "zero_phonon_line_eV": 1.02, "relaxation_energy_eV": 0.26, "mean_phonon_energy_meV": 10, "huang_rhys_factor": null, "classical_barrier_to_nonradiative_capture_eV": 0.56, "emission_peak_if_radiative_eV": 0.76, "emission_width_at_300_K_eV": 0.27}}, "structure": {"cell": {"a": 8.719, "b": 7.549, "c": 7.193}, "sites": [["Hg", "2a", 0, 0.1658, 0], ["Zn", "2a", 0, 0.8273, 0.4953], ["Zn", "4b", 0.2496, 0.335, 0.4935], ["Te", "2a", 0, 0.1617, 0.3906], ["Te", "2a", 0, 0.8155, 0.8617], ["Te", "4b", 0.2388, 0.6594, 0.3604]], "relaxed_in": "r²SCAN+rVV10", "starting_structure": "a calculated one from the Alexandria database"}, "ground_state": {"method": "r²SCAN+rVV10", "program": "our DFT code", "energy_above_hull_meV_per_atom": 9, "magnetic_order": "none"}, "notes_on_the_results": {"notes": ["Aligned by the mean electrostatic potential, HSE06's valence-band top lies 0.24 eV below r²SCAN+rVV10's, and its conduction-band bottom 0.23 eV above r²SCAN+rVV10's, whose gap is 1.18 eV with the supercell's settings. These values leave out spin–orbit coupling, which narrows the ground state's gap by 0.25 eV. Unless it is said below, a deep level stays put while those edges move, so its depth changes by that edge's shift.", "The level (0/−2) takes more than one electron at once (negative U), and there the charge −1 lies 0.13 eV higher.", "At a charge of +2, it has 4 Te at 2.90 to 3.03 Å, where Zn had 4 Te at 2.63 Å. At a charge of +1, with one unpaired electron and 80% of the atoms' spin on two Te, it has 4 Te at 2.85 to 3.29 Å, where Zn had 4 Te at 2.63 Å, and lies 0.6 Å off the site. At a charge of 0, it has 3 Te at 2.84 to 2.95 Å, where Zn had 4 Te at 2.63 Å (of which 1 Te is now 3.59 Å away), and lies 1.1 Å off the site. At a charge of −2, it has 1 Zn at 2.60 Å and 2 Te at 2.70 to 3.14 Å, where Zn had 4 Te at 2.63 Å (of which 2 Te are now 3.60 to 3.68 Å away), and lies 1.8 Å off the site, and one Te atom has moved 1.4 Å away from the defect's site.", "These energies put the crystal 9 meV per atom above its competing phases of other formulas, which is within the functional's error, so it is taken as level with them, which narrows the chemical potentials' range or fixes them.", "At a charge of −2 the defect can capture a hole from the valence-band top, which frees 1.02 eV. The atoms then move, by 23.5 amu^½ Å in mass-weighted distance, and give 0.26 eV to phonons, so the emission peaks at 0.76 eV. Of that relaxation, 0.04 eV is the correction for the cell's size, mostly for the ions' polarisation beyond it. The motion and its forces are only those within the cell. By the forces that set off that motion, the phonons' mean energy is 10 meV, and so the Huang–Rhys factor is 26. That makes the band 0.12 eV wide at half its height in the cold, and 0.27 eV at 300 K. The two states' parabolas cross 0.56 eV up, which is the classical barrier to capture without light. Any error in HSE06's gap passes into these energies. This capture is at the level (−1/−2), 1.02 eV above the valence-band top and 0.63 eV below the conduction-band bottom. That isn't among the levels above, since the state at a charge of −1 misses being stable by 0.13 eV where it comes nearest. In that state, with one unpaired electron and 51% of the atoms' spin on one Te, it has 3 Te at 2.79 to 3.28 Å, where Zn had 4 Te at 2.63 Å (of which 1 Te is now 3.64 Å away), and lies 1.3 Å off the site, and one Te atom has moved 0.9 Å away from the defect's site. Stiff modes rule the phonons' mean energy, and far softer ones the atoms' motion, so that Huang–Rhys factor can't be trusted. In our tests in GaN, this method's emission peaks were 0.15 to 0.9 eV too low.", "That near the valence-band top, and at so high a charge, (+2/+1) may not lie in the gap at all, given the error of the correction for the cell's size.", "The level (+2/+1) lies inside r²SCAN's own valence band, and would leave the gap if it moved with that edge to HSE06's. The charge +1 is stable by only 0.09 eV, which is within this method's error, so it may not be stable at all. Only the nearest neighbours are listed, so longer bonds may be left out."]}, "run_times": {"this_property": ["Our DFT code, r²SCAN single point, 2 runs (16 atoms): 12 s (24 k-points) and 52 s (96 k-points) on 4 vCPUs.", "Our DFT code, r²SCAN single point with band energies (16 atoms, 24 k-points, bands at 54 k-points): 18 s on 16 vCPUs (AMD EPYC).", "Our DFT code, r²SCAN single point with band energies, 2 runs (16 atoms): 21 s (54 k-points, bands at 4 k-points) and 34 s (24 k-points, bands at 9 k-points) on 4 vCPUs.", "Our DFT code, HSE06 single point with band energies (16 atoms, 36 k-points, bands at 2 k-points): 2.8 min on 32 vCPUs (AMD EPYC).", "Our DFT code, r²SCAN DFPT Γ-point phonons, permittivity and Born charges with their ground state (16 atoms, 48 k-points, 180-point k-mesh for the density and further k-points of its own for the field's response): 13 min on 16 vCPUs (Intel Xeon).", "pydefect, finite-size charge corrections, 32 runs: 2 to 4 s each on 4 vCPUs (AMD EPYC), summing to 91 s.", "Its runs, timed or not, include those on the perfect crystal, and any on an element, but not those behind its hull of competing phases."]}}